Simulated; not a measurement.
{"material": "amorphous SiO₂/largely crystalline HfO₂ with an oxide layer of Th, at 3.6×10¹⁴ cations/cm²", "family": "thinner and thicker dipole layers between amorphous silica and largely crystalline hafnia", "design": {"dopant": "Th", "codopant": null, "share": 50, "cations": 4}, "added_cations_1e14_per_cm2": {"Th": 3.63}, "method": "Learned potentials made this structure. NEP89 quenched the two films, and PET-MAD relaxed them, and then, with every mass set to 25 u, melted the middle of the stack at 5000 K, held it at 3200 K for 4.5 ps, cooled it to 1400 K in 9 ps and then to 100 K, and relaxed it. r²SCAN at 500 eV (PAW, Γ point, dipole correction) then relaxed it for up to 12 steps, towards 0.12 eV/Å. Atoms tagged 0 stayed where the potentials put them, and those tagged 2 moved as one body. The undoped stacks' and crystalline oxides' values were calculated beforehand in the DFT code, with the same PAW files. A threshold shift is the vacuum step of a blank, which is the same stack with a layer of HfO₂, less this stack's. The blank's layer has as many cations as this one. What HSE06 adds to the blank is taken from a blank with eight. No cell was tested for whether bonds still join the silica to the hafnia.", "check_against_measurements": "At this dose the method failed its check. With La, Al and Y, mean shifts from the blank were 0.165 V off, where predicting no shift gives 0.166, though the three came out in the measured order. From the stack with no layer, which wasn't the check's zero, they were 0.05 V off. The measured values were interpolated or scaled from other doses, and the other elements and quantities are unchecked at this one. No measured shift was compared for Th.", "limits": "There is no silicon channel, gate metal or fixed charge, and the layer was put at the interface by hand. The potentials have no explicit long-range electrostatics. PET-MAD's energies favour large dipoles more than r²SCAN's do, so it probably exaggerates differences between layers. The slab's free faces can set its gap. The melt's height is fixed by an assumed volume for each oxide, which the added thickness mostly repeats.", "note": "This is one small glass. Its step scatters from glass to glass by 0.6 to 1.2 V, depending on the layer, so only the mean of many is a prediction. A state's shares are as the DFT code divides it among the atoms, and another division would give other shares.", "zero_of_the_shifts": "The blank only adds HfO₂ to HfO₂, which should shift nothing, yet its vacuum step lies 0.21 ± 0.05 V from that of the stack with no layer, for an unknown cause. So the zero of these shifts is unsure by about that much, and those from the blank were mostly more negative than the measured ones.", "threshold_shift_of_all_cells_V": {"mean": -0.391, "standard_error": 0.071, "cells": 128, "mean_from_the_stack_with_no_layer": -0.178}, "r2SCAN": {"vacuum_step_hafnia_less_silica_eV": -1.288, "slab_gap_eV": 4.142, "highest_filled_state_shares": {"O": 0.94, "Si": 0.0, "Hf": 0.04, "Th": 0.01}, "lowest_empty_state_shares": {"O": 0.4, "Si": 0.0, "Hf": 0.58, "Th": 0.02}, "threshold_shift_V": -0.086, "largest_force_left_eV_per_angstrom": 0.118, "dopants": {"Th": {"effective_coordination_number": 5.55, "oxygen_bond_angstrom": 2.345, "share_of_its_oxygens_on_Si": 0.39, "share_of_its_oxygens_on_Hf": 0.67}}, "Si_O_Si_bridges": 43, "oxygens_on_one_Si": 10, "O_O_bonds": 0}, "structure_from_the_learned_potentials": {"cell_angstrom": [10.5, 10.5, 28.0], "elements": "O O O O Si O Si O O O O O Si O O Si Si Si O Si Si O O O Si O Si O O Si O O O Si O O O O O Si Si O O Si O O O O O Si Si O O O O O O Si Si O Si O O O Si Si O O Si O O Si O Hf Hf O O O O O O O O O O O O Hf O O Hf Hf O O O Hf Hf O O Hf O Hf Hf O Hf Hf Hf Hf O O Hf O Hf O O O O O O O O O O Hf O O O O Hf Hf Hf Hf O O O O Hf O Hf O O Hf O O O O Th O O O O Th Th O Th O", "tags": "010011110010000101000110111100010010000011101100100010111111000110101101212112222211122112221222111211121121112222121111211121222112122222212111111111111111", "positions_angstrom": [[7.958, 3.794, 7.722], [6.085, 8.37, 10.112], [5.118, 6.359, 5.422], [9.864, 5.05, 6.171], [2.862, 9.653, 9.689], [0.905, 2.85, 9.915], [3.665, 5.248, 10.304], [7.975, 2.096, 16.684], [9.252, 0.925, 7.873], [0.346, 1.408, 5.74], [5.0, 5.568, 14.282], [6.62, 9.999, 7.736], [1.799, 3.466, 8.684], [5.679, 4.941, 7.511], [5.818, 0.955, 5.563], [9.178, 2.318, 15.593], [1.825, 1.175, 6.418], [5.136, 2.008, 13.011], [1.164, 7.209, 6.629], [4.845, 2.131, 6.114], [5.746, 4.946, 5.878], [6.49, 3.311, 9.776], [5.877, 1.519, 11.641], [1.703, 10.051, 6.423], [0.956, 1.341, 10.589], [10.484, 7.493, 10.579], [6.342, 6.776, 10.482], [8.032, 4.889, 13.973], [5.318, 7.782, 7.752], [0.31, 5.913, 7.203], [3.46, 8.271, 6.077], [3.993, 4.885, 11.882], [8.858, 8.914, 8.902], [5.643, 9.071, 8.685], [2.486, 8.669, 10.96], [2.117, 8.838, 8.502], [7.311, 4.863, 5.413], [4.976, 3.59, 5.362], [1.847, 2.175, 7.706], [2.095, 8.552, 6.904], [9.268, 7.428, 9.482], [7.413, 9.726, 16.983], [7.763, 0.86, 10.001], [9.296, 1.217, 6.244], [9.798, 3.701, 16.214], [3.234, 3.98, 9.36], [4.357, 10.012, 9.003], [9.771, 6.56, 8.228], [5.055, 5.983, 9.823], [6.4, 3.652, 8.195], [5.002, 7.804, 6.152], [8.697, 2.614, 5.668], [7.921, 6.642, 10.038], [8.28, 0.032, 5.694], [10.28, 0.308, 10.142], [8.139, 2.998, 11.694], [2.36, 6.202, 10.303], [8.983, 0.071, 9.215], [7.094, 2.142, 10.764], [8.387, 2.348, 14.193], [6.719, 10.214, 6.099], [3.318, 1.574, 5.84], [5.481, 2.404, 7.624], [0.888, 1.501, 12.176], [8.607, 3.576, 13.135], [8.514, 4.124, 6.225], [2.328, 0.619, 10.074], [6.064, 8.851, 5.474], [5.354, 5.025, 12.802], [5.343, 0.907, 14.195], [1.253, 4.799, 7.935], [1.532, 7.324, 11.162], [6.396, 2.661, 20.815], [8.847, 9.62, 18.477], [7.86, 2.658, 22.207], [5.865, 3.505, 13.214], [7.639, 6.532, 16.466], [1.142, 6.161, 20.818], [1.143, 9.665, 20.814], [1.145, 2.664, 20.824], [9.118, 9.674, 20.617], [3.907, 7.915, 22.574], [5.191, 2.665, 16.97], [4.935, 4.376, 19.05], [3.221, 8.904, 13.758], [6.713, 4.406, 22.637], [3.87, 9.675, 20.618], [1.147, 4.533, 17.175], [0.941, 7.617, 15.226], [3.905, 4.413, 22.584], [5.283, 7.909, 21.108], [7.865, 6.158, 22.206], [7.766, 0.95, 18.921], [1.468, 7.914, 22.626], [9.121, 2.662, 20.625], [5.277, 0.911, 21.107], [6.232, 7.967, 17.064], [2.572, 0.862, 18.564], [5.159, 6.042, 17.032], [0.027, 0.914, 21.109], [10.435, 1.339, 15.455], [6.336, 0.973, 17.474], [3.624, 9.617, 18.538], [6.718, 7.909, 22.633], [1.052, 7.889, 17.329], [4.047, 10.096, 15.04], [7.865, 9.663, 22.203], [8.929, 2.714, 18.568], [7.735, 4.422, 18.158], [10.333, 1.236, 18.595], [2.615, 6.161, 22.203], [6.392, 9.66, 20.818], [2.614, 2.662, 22.212], [9.152, 4.413, 22.581], [10.264, 4.345, 18.896], [1.461, 0.911, 22.636], [1.502, 4.803, 14.985], [2.508, 7.897, 18.82], [1.36, 6.798, 12.697], [2.499, 4.455, 18.695], [9.152, 0.91, 22.582], [10.376, 9.597, 17.147], [2.439, 6.24, 16.912], [3.772, 6.099, 18.534], [6.71, 0.911, 22.632], [3.56, 2.318, 12.944], [3.903, 0.914, 22.58], [1.464, 4.415, 22.638], [0.03, 7.914, 21.105], [3.698, 2.74, 18.473], [1.271, 0.691, 16.964], [0.029, 4.41, 21.112], [5.065, 7.98, 18.815], [9.12, 6.164, 20.621], [9.157, 7.915, 22.574], [3.872, 6.159, 20.621], [2.614, 9.666, 22.202], [3.87, 2.666, 20.626], [5.277, 4.407, 21.112], [10.241, 7.845, 18.975], [6.394, 6.157, 20.822], [8.818, 6.171, 18.41], [4.935, 8.178, 15.5], [10.27, 6.186, 16.967], [7.746, 7.869, 18.661], [2.443, 9.409, 16.781], [10.206, 5.987, 14.384], [6.302, 6.128, 12.006], [10.2, 3.976, 13.135], [4.91, 10.111, 16.986], [1.998, 2.729, 16.94], [6.514, 4.587, 16.108], [1.622, 2.534, 13.921], [5.049, 1.002, 19.043], [3.106, 6.945, 14.583], [2.498, 0.88, 15.214]]}, "structure_after_r2SCAN": {"cell_angstrom": [10.5, 10.5, 28.0], "elements": "O O O O Si O Si O O O O O Si O O Si Si Si O Si Si O O O Si O Si O O Si O O O Si O O O O O Si Si O O Si O O O O O Si Si O O O O O O Si Si O Si O O O Si Si O O Si O O Si O Hf Hf O O O O O O O O O O O O Hf O O Hf Hf O O O Hf Hf O O Hf O Hf Hf O Hf Hf Hf Hf O O Hf O Hf O O O O O O O O O O Hf O O O O Hf Hf Hf Hf O O O O Hf O Hf O O Hf O O O O Th O O O O Th Th O Th O", "tags": "010011110010000101000110111100010010000011101100100010111111000110101101212112222211122112221222111211121121112222121111211121222112122222212111111111111111", "positions_angstrom": [[7.958, 3.794, 7.722], [6.106, 8.411, 10.105], [5.118, 6.359, 5.422], [9.864, 5.05, 6.171], [2.867, 9.701, 9.658], [0.88, 2.866, 9.891], [3.676, 5.296, 10.243], [8.105, 2.511, 16.419], [9.252, 0.925, 7.873], [0.346, 1.408, 5.74], [4.996, 5.69, 14.217], [6.62, 9.999, 7.736], [1.799, 3.466, 8.684], [5.679, 4.941, 7.511], [5.818, 0.955, 5.563], [9.347, 2.691, 15.37], [1.825, 1.175, 6.418], [5.334, 2.174, 12.965], [1.164, 7.209, 6.629], [4.845, 2.131, 6.114], [5.746, 4.946, 5.878], [6.474, 3.342, 9.772], [6.144, 1.574, 11.7], [1.703, 10.051, 6.423], [0.972, 1.367, 10.586], [10.505, 7.532, 10.546], [6.353, 6.822, 10.439], [8.199, 5.154, 13.709], [5.318, 7.782, 7.752], [0.31, 5.913, 7.203], [3.46, 8.271, 6.077], [3.968, 5.012, 11.85], [8.858, 8.914, 8.902], [5.643, 9.071, 8.685], [2.517, 8.722, 10.921], [2.117, 8.838, 8.502], [7.311, 4.863, 5.413], [4.976, 3.59, 5.362], [1.847, 2.175, 7.706], [2.095, 8.552, 6.904], [9.274, 7.437, 9.469], [7.63, 10.116, 16.7], [7.84, 0.923, 9.972], [9.296, 1.217, 6.244], [9.932, 4.071, 16.039], [3.234, 3.991, 9.36], [4.357, 10.012, 9.003], [9.771, 6.56, 8.228], [5.088, 5.994, 9.779], [6.4, 3.652, 8.195], [5.002, 7.804, 6.152], [8.697, 2.614, 5.668], [7.934, 6.657, 10.032], [8.28, 0.032, 5.694], [10.322, 0.296, 10.148], [8.325, 3.204, 11.483], [2.378, 6.262, 10.185], [9.022, 0.073, 9.218], [7.24, 2.24, 10.72], [8.607, 2.626, 13.949], [6.719, 10.214, 6.099], [3.318, 1.574, 5.84], [5.481, 2.404, 7.624], [0.959, 1.6, 12.163], [8.811, 3.85, 12.891], [8.514, 4.124, 6.225], [2.34, 0.67, 10.028], [6.064, 8.851, 5.474], [5.352, 5.16, 12.74], [5.579, 1.221, 14.257], [1.253, 4.799, 7.935], [1.572, 7.386, 11.056], [6.595, 3.084, 20.551], [9.032, 10.034, 18.212], [8.06, 3.081, 21.944], [5.996, 3.702, 13.081], [7.834, 6.902, 16.213], [1.342, 6.584, 20.554], [1.342, 10.088, 20.551], [1.345, 3.087, 20.56], [9.318, 10.097, 20.353], [4.106, 8.338, 22.31], [5.351, 3.055, 16.713], [5.143, 4.778, 18.772], [3.338, 9.272, 13.546], [6.912, 4.829, 22.373], [4.069, 10.098, 20.354], [1.341, 4.915, 16.969], [1.075, 7.973, 14.995], [4.104, 4.836, 22.32], [5.482, 8.332, 20.844], [8.065, 6.581, 21.942], [7.941, 1.353, 18.631], [1.667, 8.336, 22.363], [9.32, 3.085, 20.361], [5.476, 1.334, 20.843], [6.415, 8.364, 16.806], [2.773, 1.238, 18.326], [5.361, 6.478, 16.83], [0.226, 1.337, 20.846], [10.63, 1.746, 15.272], [6.505, 1.339, 17.182], [3.812, 9.986, 18.307], [6.918, 8.332, 22.369], [1.227, 8.279, 17.078], [4.156, 10.394, 14.883], [8.065, 10.086, 21.94], [9.114, 3.117, 18.312], [7.926, 4.823, 17.969], [10.52, 1.635, 18.372], [2.814, 6.584, 21.94], [6.592, 10.083, 20.554], [2.813, 3.085, 21.948], [9.352, 4.836, 22.317], [10.463, 4.75, 18.659], [1.661, 1.334, 22.372], [1.625, 5.134, 14.811], [2.678, 8.295, 18.587], [1.482, 6.918, 12.598], [2.7, 4.867, 18.474], [9.352, 1.333, 22.318], [10.579, 10.001, 16.907], [2.624, 6.637, 16.676], [3.958, 6.51, 18.29], [6.909, 1.334, 22.369], [3.764, 2.391, 12.744], [4.103, 1.337, 22.316], [1.664, 4.838, 22.375], [0.23, 8.337, 20.841], [3.88, 3.134, 18.226], [1.47, 1.08, 16.746], [0.228, 4.833, 20.849], [5.257, 8.384, 18.587], [9.319, 6.587, 20.357], [9.357, 8.338, 22.31], [4.072, 6.582, 20.357], [2.814, 10.089, 21.938], [4.069, 3.089, 20.362], [5.477, 4.83, 20.848], [10.417, 8.254, 18.714], [6.593, 6.58, 20.558], [8.998, 6.584, 18.171], [5.106, 8.501, 15.23], [10.457, 6.562, 16.748], [7.923, 8.28, 18.407], [2.649, 9.773, 16.522], [10.28, 6.295, 14.251], [6.256, 6.3, 11.984], [10.39, 4.276, 12.904], [5.13, 10.397, 16.785], [2.194, 3.12, 16.744], [6.649, 4.937, 15.983], [1.828, 2.868, 13.703], [5.248, 1.419, 18.772], [3.216, 7.295, 14.367], [2.684, 1.282, 15.049]]}, "run_times": ["melt and quench of 2 cells with the learned potential PET-MAD, 64 runs (156 atoms): 2,173 to 4,870 s each on 4 vCPUs (AMD EPYC, Intel Xeon).", "r²SCAN relaxation, 128 runs (156 atoms): 116 to 802 s each on 16 vCPUs (AMD EPYC, Intel Xeon).", "HSE06 single point, 4 runs (156 atoms): 356 to 681 s each on 16 vCPUs (AMD EPYC, Intel Xeon)."]}